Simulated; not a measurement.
{"material": "amorphous Sb₁₂Ge₇Se₈₁", "nominal_atomic_percent": {"Ge": 7.0, "Sb": 12.0, "Se": 81.0}, "how_its_cells_were_made": "A learned potential (a NEP) cooled 6 melts of about 100 atoms (starting temperature 1200 K) at 0.7 K/ps, under 0.3 GPa, and another, PET-MAD, annealed them. VASP, in r²SCAN+rVV10 without spin, then relaxed each glass's atoms and volume at 0 K. The melts were cooled under a load, which was chosen to bring six trial glasses near their measured densities. So fast a quench leaves more disorder than a real glass has, and the composition may really crystallise or unmix.", "cell": "Number 1 of 6. One cell's values scatter about the glass's.", "atoms_in_the_cell": {"Ge": 7, "Sb": 12, "Se": 81}, "structure": {"method": "A learned potential's quench, last relaxed in r²SCAN+rVV10 by our DFT code.", "cubic_cell_side_angstrom": 14.703, "positions_angstrom": {"Ge": [[5.51, 12.01, 0.37], [0.12, 4.16, 10.68], [0.8, 10.12, 13.55], [5.17, 7.87, 5.99], [9.11, 12.29, 0.99], [5.17, 4.28, 0.67], [0.85, 7.23, 5.44]], "Sb": [[12.09, 6.8, 9.61], [2.27, 1.23, 11.58], [11.69, 9.91, 13.55], [5.84, 0.11, 4.41], [10.05, 3.33, 11.89], [5.69, 6.76, 2.92], [2.01, 13.28, 14.47], [9.01, 3.73, 0.66], [0.92, 12.36, 10.45], [10.49, 14.51, 12.84], [2.22, 13.31, 4.59], [6.21, 0.78, 0.58]], "Se": [[14.54, 5.61, 0.56], [10.78, 3.45, 2.55], [6.65, 9.5, 6.83], [0.17, 14.43, 11.8], [4.5, 1.55, 6.1], [9.7, 5.73, 9.36], [7.6, 5.96, 13.14], [2.32, 1.15, 5.29], [14.1, 0.67, 4.39], [1.51, 5.91, 9.83], [14.42, 2.45, 9.08], [11.48, 0.45, 9.32], [12.06, 6.89, 4.15], [5.41, 0.93, 10.01], [10.41, 10.92, 2.3], [2.47, 11.09, 12.15], [0.71, 4.18, 3.91], [3.66, 5.2, 2.23], [12.8, 13.45, 8.39], [4.21, 8.64, 3.98], [9.29, 0.0, 8.6], [10.29, 3.48, 9.25], [1.11, 0.65, 1.19], [8.51, 11.35, 13.53], [10.64, 13.3, 4.0], [6.61, 10.11, 14.14], [9.5, 9.84, 9.25], [3.81, 11.2, 8.66], [0.99, 9.95, 3.12], [13.56, 2.97, 4.66], [10.97, 0.61, 5.42], [2.95, 13.37, 9.16], [5.48, 6.28, 14.1], [3.4, 5.67, 11.27], [8.46, 1.24, 12.14], [13.82, 9.09, 12.26], [13.14, 7.29, 6.31], [4.34, 0.73, 2.39], [3.5, 7.62, 7.71], [5.29, 6.04, 9.93], [13.21, 5.34, 7.64], [12.37, 6.32, 0.08], [7.01, 12.68, 2.11], [0.49, 7.66, 3.13], [1.77, 8.96, 6.77], [4.71, 2.51, 13.93], [2.01, 1.93, 9.07], [3.41, 11.53, 1.31], [13.95, 10.94, 6.05], [1.8, 5.1, 5.81], [6.92, 2.68, 9.58], [9.04, 6.29, 0.28], [9.04, 1.2, 6.55], [5.94, 14.11, 8.25], [7.19, 12.35, 9.16], [13.74, 11.09, 3.74], [11.95, 8.47, 1.01], [9.84, 6.42, 4.57], [4.63, 12.65, 5.18], [10.18, 12.16, 6.09], [1.01, 12.42, 6.78], [2.16, 8.49, 14.69], [7.85, 9.7, 4.79], [8.67, 8.66, 11.09], [6.22, 5.86, 5.3], [10.31, 11.73, 10.43], [12.01, 1.92, 12.88], [10.04, 9.91, 5.63], [0.98, 3.2, 12.66], [5.64, 4.28, 8.43], [1.34, 6.54, 13.71], [10.6, 7.89, 12.18], [5.37, 13.75, 13.48], [6.94, 3.73, 2.23], [12.63, 11.73, 10.07], [14.55, 11.88, 0.14], [9.81, 4.03, 4.57], [5.5, 11.03, 10.24], [12.84, 5.18, 11.5], [13.71, 0.2, 2.13], [10.09, 14.46, 0.71]]}}, "density": {"method": "The volume that VASP's r²SCAN+rVV10 gave after the learned potential's quench.", "known_error": "It was about 4% under the measured density in 32 chalcogenide glasses and films.", "g_per_cm3": 4.37}, "thermal_conductivity": {"method": "Calculated by the harmonic theory of Allen and Feldman, in r²SCAN+rVV10 without spin, by our plane-wave PAW DFT code. That relaxed the cell's atoms again at its volume, to 0.003 eV/Å, and found its force constants by perturbation theory, at 300 eV and Γ. They were interpolated to 4×4×4 wavevectors, with the long-ranged forces of the Born charges. A mode's diffusivity sums its couplings to the others by the heat flux, and we gave that sum's delta function a Gaussian's standard deviation of 0.36 meV, which is four spacings of the lower half of the modes. The modes have Bose–Einstein statistics, and the structure is frozen at every temperature. Anharmonicity, the long free paths of sound waves, any electrons' heat and a film's interfaces are left out.", "known_error": "It usually reads low, and it failed its check on changes. For about 35 chalcogenide glasses and films at room temperature, it gave a median of about 0.75 of the measured value, and 0.6 to 1.15 for eight in ten. Most bulk selenides read about 0.7, as did Ge₂Sb₂Te₅, the best-measured film, while one laboratory's films and two Te-rich glasses mostly read high. It followed the changes among bulk Ge–Ga–Se glasses, but among like tellurides it did worse than assuming none. Other temperatures are unchecked, and many such glasses soften or crystallise below 600 K.", "cautions": ["Some of these results are doubtful; see the notes after them."], "at_300_k_w_per_m_k": 0.115, "along_x_y_and_z_at_300_k_w_per_m_k": [0.122, 0.12, 0.103], "by_temperature_w_per_m_k": {"100 K": 0.107, "150 K": 0.112, "200 K": 0.114, "250 K": 0.115, "300 K": 0.115, "400 K": 0.116, "500 K": 0.116, "600 K": 0.116}, "notes_on_the_results": {"cautions": ["In this cell, some interpolated modes away from Γ are imaginary, and are left out."]}}, "dielectric_response": {"method": "Perturbation theory in r²SCAN+rVV10 by our DFT code, on one shifted k-point, with the ions' part from the harmonic modes at Γ. One soft mode can dominate that part in a cell.", "known_error": "These weren't checked against measurements, and defect levels in a quenched cell's gap can inflate them. In 99 chalcogenide cells the electronic constant was a median 6% above that of a method in VASP, and the static one 9%. In this cell, the program warned that the k-points may be too few for this response.", "electronic_dielectric_constant": 7.17, "static_dielectric_constant": 10.2, "mean_born_charges_e": {"Ge": 2.41, "Sb": 2.3, "Se": -0.55}}, "run_times": ["r²SCAN+rVV10 relaxation, perturbation theory with a field and Allen–Feldman sums in our DFT code (100 atoms): 1,258 s on 16 vCPUs (AMD EPYC)."]}